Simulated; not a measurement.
{"property": "adsorption energy", "adsorbate": "BCl3", "adsorbate_name": "boron trichloride", "adsorbate_formula": "BCl3", "surface": "amorphous SiO₂ with 4.1 OH per nm²", "series": ["Adsorption of chlorinating gases on amorphous SiO₂ with 4.1 OH per nm², changing the gas", "Adsorption of compounds of B on amorphous SiO₂ with 4.1 OH per nm², changing the ligands", "Adsorption of the compounds MCl3 on amorphous SiO₂ with 4.1 OH per nm², changing the central atom M", "Adsorption of BCl3 on hydroxylated amorphous oxides, changing the oxide", "Adsorption of BCl3 on hydroxylated SiO₂, changing its form and face", "Adsorption of BCl3 on the metals, nitrides and oxides that meet in selective deposition, changing the surface", "Adsorption of BCl3 on amorphous SiO₂, changing how the surface is ended"], "definition": "The energy of the slab with one adsorbate, less those of the relaxed clean slab and the free adsorbate, so that a negative one means binding. It has no zero-point, thermal or spin–orbit term.", "method": "Plane-wave PAW DFT, with a dipole correction and Gaussian smearing of 0.01 eV, extrapolated to none. r²SCAN+rVV10 relaxed the slabs at a cutoff of 570 eV with the Γ point. rev-vdW-DF2, RPBE-D3, HSE06-D3 and ωB97M-V are self-consistent single points on those structures, at 510 eV (570 for ωB97M-V). D3 is the dftd3 library's, with zero damping for RPBE and Becke–Johnson damping for HSE06. The free adsorbate is in a box, at Γ. The DFT code's cutoffs are the middle of a smooth edge, and its single points have its search for lower electronic states. The slab's runs have no spin, and that with the adsorbate was tested for a magnetic state.", "slab": "The slab was cut from a glass that the learned potential PET-MAD-S 1.6 quenched from the melt, and that r²SCAN+rVV10 relaxed to zero stress. Its lower part is held, and the cut bonds there are capped with H or OH. That potential chose which silanols to condense, and annealed the top, and r²SCAN+rVV10 then chose among several forms. Its cell has 60 O, 29 Si and 12 H, and one adsorbate on one side, which is 0.69 per nm².", "search": "The learned potential PET-MAD with D3 and another learned potential proposed poses from 208 starts and 48 further moves. DFT took a few steps in 10 trials, and went on to relax 3. The search was for the whole molecule, and didn't look for its reactions, whose products may lie much lower. Starts were put in contact, so a barrier may lie between the gas and a structure here.", "known_errors": "Against 14 measured energies of small molecules on hydroxylated silica, r²SCAN+rVV10 failed our check. It missed them by 0.51 eV on average (95% of their mean), mostly binding too strongly, and changes between like cases by 0.30 eV (326%). The other methods' errors in the energies were 83% in rev-vdW-DF2, 78% in RPBE-D3, 101% in HSE06-D3 and 93% in ωB97M-V. All but one of those cases set a powder against the best site of a small patch of glass, which has deep hollows and strained Si. They leave out additions across a Si–O bond, by a rule made after the first results. On quartz, the one crystal, r²SCAN+rVV10's error was 5%. None of those adsorbates had B or Cl. In 76 adsorptions of molecules on silicon and, less often, its oxide and nitride, mostly weak ones, the mean differences from our values corrected to CCSD(T) were 8% (0.05 eV) for r²SCAN+rVV10, 10% for rev-vdW-DF2, 12% for ωB97M-V, 15% for RPBE-D3 and 17% for HSE06-D3. In 70 random cases, two searches that were at least as thorough as this one differed by over 0.05 eV in five (by up to 1.2 eV, or about 50%), and in a sixth only one of them found a minimum with the molecule whole. So a lower structure is missed in a few per cent or more. In 25 cases, 1.3 to 2 times the area moved the energy by 0.02 eV on average (1%), and 0.19 at most. In 27 cases on nine crystalline faces, a slab half as thick again moved it by 0.01 eV on average (1%) and 0.08 at most, but on rutile TiO₂(110) the thickness moved it by up to 0.3 eV (12%). ", "notes": ["This is one patch of 1.5 nm² of one glass, whose sites differ from each other and from other patches'. It has strained small rings, and hollows about 5 Å deep.", "The energies here count from a higher, metastable form."], "adsorption_energy_eV": {"r²SCAN+rVV10": -0.84, "rev-vdW-DF2": -0.71, "RPBE-D3": -0.53, "HSE06-D3": -0.87, "ωB97M-V": -0.8}, "agreement": "The 5 functionals agree on the sign. They span 0.34 eV, or 40% of r²SCAN+rVV10's value.", "log10_of_the_desorption_rate_per_s": {"about": "Only an estimate, which takes the binding energy for the barrier. Its prefactor of 1e16 per second is assumed, and could be off by two or three powers of ten. Each 0.1 eV of error in the energy is about another, and r²SCAN+rVV10 mostly binds too strongly, so the true rate is probably higher, and may lie outside the range. A reaction may come first.", "150 °C": {"r²SCAN+rVV10": 6, "range_over_the_functionals": [6, 10]}, "300 °C": {"r²SCAN+rVV10": 9, "range_over_the_functionals": [8, 11]}}, "in_r²SCAN+rVV10": {"geometry": {"about": "A bond here is a distance within 0.4 Å of the sum of two covalent radii, or 0.3 Å with H.", "binding": "Its B is bonded to 1 O of the surface. It accepts 3 hydrogen bonds.", "bonds_to_the_surface": {"adsorbate B (which had bonds to 3 Cl) to surface O (which had bonds to 1 H and 1 Si)": {"ang": [1.53], "bond_index_ICOBI": [0.7]}}, "hydrogen_bonds_ang": [{"surface O–H···Cl": 2.31}, {"surface O–H···Cl": 2.33}, {"surface O–H···Cl": 2.48}], "height_of_its_lowest_B_over_the_outermost_O_ang": 1.45, "its_most_changed_bonds_free_and_adsorbed_ang": {"B–Cl": [[1.739, 1.891], [1.739, 1.834], [1.739, 1.808]]}, "angles_free_and_adsorbed_deg": {"at its bonded B": [[120.0, 120.0, 120.0], [109.2, 110.9, 114.4]]}, "largest_move_in_the_slab_but_for_H_ang": {"O": 0.7}, "shortest_distance_to_its_periodic_images_ang": 9.11}, "parts_of_the_energy_eV": {"straining_the_slab": 0.67, "straining_the_adsorbate": 1.33, "joining_the_two_in_those_shapes": -2.84}, "rVV10's_term_within_the_whole_eV": -0.22, "bader_charges_e": {"net_on_the_adsorbate's_atoms": 0.01, "at_its_closest_bonds_before_and_after": {"adsorbate B (which had bonds to 3 Cl)": [2.12, 2.16], "surface O (which had bonds to 1 H and 1 Si)": [-1.49, -1.57]}}, "dipole_of_the_free_adsorbate_debye": 0.0, "shift_of_the_vacuum_level_on_adsorption_eV": 0.62, "vibrations": {"about": "Harmonic and unscaled. The slab is fixed but for atoms bonded to the adsorbate (unless 6.5 or more times as heavy as their partner), so some modes are partly the slab's. The zero-point change is with all of it fixed. The adsorbed list has only modes with over 12% of their kinetic energy on the adsorbate. Modes against the surface are rough, and those under 100 cm⁻¹ aren't listed.", "free_per_cm": [956, 953, 471, 455, 254, 254], "adsorbed_per_cm": [913, 845, 755, 693, 624, 385, 361, 273, 235, 168, 154, 121], "change_of_zero_point_energy_on_adsorption_eV": 0.03}, "other_relaxed_structures": [{"binding": "Its B is bonded to 1 O of the surface. It accepts 2 hydrogen bonds.", "closest_bonds": ["adsorbate B (which had bonds to 3 Cl) to surface O (which had bonds to 1 H and 1 Si), 1.56 Å"], "energy_from_the_same_zero_eV": -0.77}, {"binding": "No atom of it is within bonding distance of the surface. It accepts 1 hydrogen bond.", "energy_from_the_same_zero_eV": -0.56}], "structure": {"about": "In Å, from the slab's nearest atom, with z along the outward normal.", "cell_ang": [[12.048, 0.0, 0.0], [-0.184, 12.041, 0.0], [0.0, 0.0, 32.0]], "adsorbate": ["B 0.43 -0.20 1.45", "Cl 2.28 0.19 1.52", "Cl 0.11 -1.92 1.92", "Cl -0.49 1.04 2.44"], "nearest_atoms_of_the_slab": ["O 0.00 0.00 0.00", "H 0.04 1.04 -0.27", "H 3.43 -1.49 0.43", "H 3.39 1.87 0.35", "H -0.24 2.63 0.55", "Si -0.12 -1.08 -1.26", "O 0.08 2.39 -0.33", "O 3.67 -2.16 -0.23", "O 4.01 2.26 -0.27", "O 1.19 -2.03 -1.24", "O -1.37 -2.06 -1.12", "H 0.59 -4.08 -0.98"]}}, "orbital_levels_from_the_vacuum_eV": {"about": "A thin slab's edges differ from a thick crystal's, and may be those of either face. An empty level within 1.2 eV of the vacuum is left out.", "r²SCAN+rVV10": {"clean_slab_over_the_whole_zone": {"highest_filled": -8.15, "lowest_empty": -1.94}, "free_adsorbate": {"highest_filled": -8.0, "lowest_empty": -2.4}, "with_the_adsorbate_on_the_mesh": {"highest_filled": -7.97, "lowest_empty": -2.49, "shares_of_those_on_the_adsorbate": [0.95, 0.01]}}, "HSE06": {"clean_slab_over_the_whole_zone": {"highest_filled": -9.09, "lowest_empty": -1.75}, "free_adsorbate": {"highest_filled": -8.71, "lowest_empty": -2.19}, "with_the_adsorbate_on_the_mesh": {"highest_filled": -8.63, "lowest_empty": -2.28, "shares_of_those_on_the_adsorbate": [0.95, 0.01]}}}, "runs_below": "They are those on the slab with its adsorbate, and any that ran out of memory. The references' had like inputs, and are left out with their warnings. The first steps were stopped after six on purpose, which the DFT code can call a failure.", "run_times": ["relaxations with a learned potential, and not DFT (105 atoms): 38 s on one shared H100.", "search for poses with the learned potential PET-MAD-S 1.6.0 and D3 (105 atoms): 1,423 s on 16 vCPUs (AMD EPYC).", "r²SCAN+rVV10 first steps from several poses in the DFT code, 3 runs (105 atoms): 159 to 417 s each on 8 vCPUs (AMD EPYC, Intel Xeon).", "r²SCAN+rVV10 relaxation, 2 runs (105 atoms): 118 to 135 s each on 8 vCPUs (AMD EPYC).", "r²SCAN+rVV10 forces at displaced structures, for vibrations, in the DFT code (105 atoms): 908 s on 8 vCPUs (AMD EPYC).", "r²SCAN+rVV10 single point, 3 runs (105 atoms): 158 to 278 s each on 8 vCPUs (Intel Xeon).", "rev-vdW-DF2 and RPBE single points (105 atoms): 48 s on 8 vCPUs (AMD EPYC).", "HSE06 single point (105 atoms): 17 s on one H200.", "ωB97M-V single point (105 atoms): 20 s on one H200."]}